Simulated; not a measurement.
{"formula": "Y5CoSb2", "space_group": "Pnma", "property": "magnetic ground state among collinear orders", "method": {"name": "r²SCAN+rVV10", "program": "dft", "known_error": "On metals of V to Ni other than oxides and halides in our tests, it told rightly whether a magnet has a net moment or is an antiferromagnet in 82 of 96, made strong magnets' net moments 14% too large on average, and gave moments to 13 of 22 that have no magnetic order. Its competing phases and elements may have used one too. Put on one zero, their energies agreed within 0.13 meV per atom in nine of ten, but about one magnetic run in fifty ended in another state."}, "notes": ["The moments are spins alone, and a site's is that within a sphere whose radius is about 0.4 of its atom's shortest bond.", "A label such as Y1 counts that element's sites, in the structure's order.", "The values with spin–orbit coupling rest on a further run, with no atom moved and the spins started along c. All the others leave it out.", "r²SCAN+rVV10 can give a metal moments that are too large, or that the real one lacks, and can choose the wrong order."], "caution": "Some of these results are doubtful; see the notes after them.", "structure": {"cell": {"a": 12.118, "b": 8.788, "c": 7.913}, "sites": [["Y", "4c", 0.0017, 0.25, 0.0484], ["Y", "4c", 0.1937, 0.25, 0.625], ["Y", "4c", 0.293, 0.25, 0.1604], ["Y", "8d", 0.0674, 0.5392, 0.3209], ["Co", "4c", 0.0106, 0.25, 0.4268], ["Sb", "8d", 0.1724, 0.0082, 0.9316]], "relaxed_in": "r²SCAN+rVV10", "starting_structure": "a calculated one from the Materials Cloud three-dimensional crystals database, as copied in the data set Massive Atomic Diversity"}, "values": {"magnetic_order": "antiferromagnetic", "kind_of_order_is_decided_in_this_method": true, "net_moment_μB_per_formula_unit": 0.0, "site_moments_μB": {"Y1": [0.09, -0.09], "Y2": [0.04, -0.04], "Y3": [0.15, -0.15], "Co": [1.08, -1.08]}, "with_spin_orbit": {"sizes_of_spin_moments_μB": {"Co": 1.07}}, "without_it_on_the_same_k_points": {"sizes_of_spin_moments_μB": {"Co": 1.08}}, "list_of_orders": [{"order": "parallel spins on Co", "energy_meV_per_magnetic_atom": 0}, {"order": "the ground state's order (spins opposed in all of the Co–Co pairs at 4.61 Å and all at 6.65 Å)", "energy_meV_per_magnetic_atom": 13.7}, {"order": "spins opposed in half of the Co–Co pairs at 4.61 Å and all at 6.65 Å", "energy_meV_per_magnetic_atom": 13.8}, {"order": "spins opposed in half of the Co–Co pairs at 4.61 Å and half at 6.65 Å", "energy_meV_per_magnetic_atom": 14.5}]}, "ground_state": {"method": "r²SCAN+rVV10", "program": "dft", "energy_above_hull_meV_per_atom": 0}, "notes_on_the_results": {"notes": ["A first run with spin–orbit coupling lost most or all of the spin moments, or their order. So the values with the coupling are from a repeat by direct minimisation, which ended with a free energy 10.7 meV per atom lower. The first runs, with the coupling and without it, were on the DFT code, and the repeats on 0.2.0.", "By their coarse meshes of k-points, the list's energies can be several meV off.", "Spins are opposed in all of the Co–Co pairs at 4.55 Å. The spins form alternating (110) layers, 3.6 Å apart.", "This is the lowest state found from 11 collinear starts. The list's distances and energies, per Co, are from rougher runs with fewer k-points, on the structure relaxed from parallel spins. With the two compared states relaxed and with the full k-points, this state lies 9.5 meV per Co below the state whose large Co spins are parallel. The list leaves out further states, from +14.5 up.", "This order ends lower than in the list, after a relaxation that strains the crystal by up to 1.6%."]}}